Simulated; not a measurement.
{"formula": "Cd2B2O5", "space_group": "P-1", "property": "spin–orbit splittings at the band edges", "method": {"name": "r²SCAN with spin–orbit coupling", "program": "dft", "known_error": "In our tests on 11 semiconductors with no atom heavier than tellurium, r²SCAN's split-off energies were typically 5% under the measured ones (in Carrier and Wei, arXiv:cond-mat/0403409), while its gaps are usually too narrow, and its spin splittings have had only one test against measurement (Sakano et al., arXiv:1205.3005)."}, "notes": ["The bands, and so the gap, were made self-consistent with spin–orbit coupling, with no atom moved.", "The crystal has an inversion, which with time reversal keeps every level twofold, so no band's spins are split.", "Coordinates of k are in the reciprocal axes of the conventional cell.", "The remaining notes are on the crystal's structure and ground state.", "The gap in r²SCAN is typically 20 to 30% too narrow, by our tests."], "structure": {"cell": {"a": 3.45, "b": 6.372, "c": 9.965, "alpha": 105.72, "beta": 90.78, "gamma": 91.82}, "sites": [["Cd", "2i", 0.2257, 0.3473, 0.0924], ["Cd", "2i", 0.2495, 0.7764, 0.6255], ["B", "2i", 0.3227, 0.8745, 0.1813], ["B", "2i", 0.3284, 0.3274, 0.656], ["O", "2i", 0.2007, 0.0802, 0.1981], ["O", "2i", 0.2569, 0.2922, 0.5177], ["O", "2i", 0.2713, 0.705, 0.0645], ["O", "2i", 0.2737, 0.524, 0.7495], ["O", "2i", 0.4767, 0.1527, 0.6999]], "relaxed_in": "r²SCAN", "starting_structure": "a measured one from the Crystallography Open Database"}, "values": {"r²SCAN_gap_without_the_coupling_eV": 3.17, "r²SCAN_gap_with_the_coupling_eV": 3.17, "valence_top_at": "near k = (0.33, 0, −0.33)", "conduction_bottom_at": "Γ", "valence_spin_splitting_meV": 0, "valence_spin_splitting_coefficient_α_eV_Å": 0, "conduction_spin_splitting_meV": 0, "conduction_spin_splitting_coefficient_α_eV_Å": 0}, "ground_state": {"method": "r²SCAN", "program": "dft", "energy_above_hull_meV_per_atom": 0, "magnetic_order": "none"}, "notes_on_the_results": {"notes": ["Without the coupling, neither edge is a threefold level that lies clear of the other bands, so no split-off energy is given."]}, "run_times": {"this_property": ["r²SCAN+SOC single point with band energies (18 atoms, 48 k-points, with a search for the band edges over many further k-points): 19 s on 16 vCPUs (AMD EPYC)."]}}